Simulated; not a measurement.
{"formula": "Cs2H2Po", "space_group": "C2/c", "property": "electric field gradients and quadrupole couplings", "method": {"name": "r²SCAN+rVV10", "program": "dft", "known_error": "In our tests on 74 crystals, 83 quadrupole couplings of various elements lay typically 10% from the measured ones, and within 25% four times in five, though small ones can be far off."}, "notes": ["The gradients are for atoms at rest. Vzz is the tensor's principal value of largest size. A coupling is the size of eQVzz/h, for the isotope's tabulated quadrupole moment Q (Stone, IAEA, INDC(NDS)-0833, 2021).", "Spin–orbit coupling is left out, which can move the gradients at and beside Po. In our tests it moved some heavy elements' by next to nothing, and Bi's in Bi₂Se₃ by over half.", "We haven't compared a gradient at Po with measurement, so the known error doesn't cover it.", "Our tests had no ²H.", "The remaining notes are on the crystal's structure and ground state.", "Nearly all the compounds of Po from which the hull is built are copies of like elements' compounds, so a missing competing phase is likelier than usual.", "Without spin–orbit coupling, the gap in r²SCAN+rVV10 of a compound of Pb, Bi or Po can be far wider than the real one, as it is in PbTe and Bi₂Te₃.", "With spin–orbit coupling a gap in r²SCAN+rVV10 is usually too narrow, so it needn't be nearer the real one than the gap without."], "values": {"sites": {"Cs": {"Vzz_1e21_V_per_m2": 1.93, "asymmetry": 0.03, "Vzz_axis": "at 60° to the line to its nearest atom, an H", "isotope": "133Cs", "quadrupole_coupling_size_MHz": 0.16, "highest_NQR_line_MHz": 0.034}, "H": {"Vzz_1e21_V_per_m2": 3.1, "asymmetry": 0.0, "isotope": "2H", "quadrupole_coupling_size_MHz": 0.214, "highest_NQR_line_MHz": 0.161}, "Po": {"Vzz_1e21_V_per_m2": -1.59, "asymmetry": 0.22}}}, "structure": {"cell": {"a": 11.221, "b": 6.332, "c": 10.931, "beta": 110.85}, "sites": [["Cs", "8f", 0.1283, 0.2283, 0.1293], ["H", "8f", 0.2248, 0.2913, 0.4859], ["Po", "4e", 0, 0.7242, 0.25]], "relaxed_in": "r²SCAN+rVV10", "starting_structure": "a guess, made by putting other elements into another crystal's structure, with its cell estimated from like compounds, by learned potentials and a fit to DFT's volumes"}, "ground_state": {"method": "r²SCAN+rVV10", "program": "dft", "energy_above_hull_meV_per_atom": 0, "magnetic_order": "none"}, "notes_on_the_results": {"notes": ["Among the atoms of Cs, Vzz lies along 2 different directions."]}, "run_times": {"this_property": ["r²SCAN+rVV10 single point with electric field gradients (10 atoms, 108 k-points): 16 s on 16 vCPUs (Intel Xeon)."]}}